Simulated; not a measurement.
{"formula": "Li2Ni3AsO8", "space_group": "R-3", "property": "magnetic ground state among collinear orders", "method": {"name": "r²SCAN+U (U = 2.4 eV on Ni)", "program": "dft", "known_error": "On oxides and halides with a U in our tests, it told rightly whether a magnet has a net moment or is an antiferromagnet in 158 of 184, missed measured ordered moments by 0.3 μB on average, and gave an order to 10 of 11 that really have none. Its competing phases and elements may have used any of our builds. Put on one zero, their energies agreed within 0.13 meV per atom in nine of ten, but about one magnetic run in fifty ended in another state."}, "notes": ["The moments are spins alone, and a site's is that within a sphere whose radius is about 0.4 of its atom's shortest bond.", "A label such as O1 counts that element's sites, in the structure's order.", "In our tests on oxides, the gap in r²SCAN with a U missed measured ones by 0.5 eV on average, and was about as often too wide as too narrow."], "caution": "Some of these results are doubtful; see the notes after them.", "values": {"magnetic_order": "ferromagnetic", "kind_of_order_is_decided_in_this_method": false, "net_moment_μB_per_formula_unit": 3.0, "magnetisation_T": 0.26, "site_moments_μB": {"Ni": 0.96, "O1": -0.12, "O2": 0.04}, "list_of_orders": [{"order": "parallel spins", "energy_meV_per_magnetic_atom": 0}, {"order": "spins opposed in 2/3 of the Ni–Ni pairs at 2.87 Å, 2/3 at 4.97 Å and 2/3 at 4.98 Å", "energy_meV_per_magnetic_atom": 0.4}, {"order": "spins opposed in 2/3 of the Ni–Ni pairs at 2.87 Å, 1/3 at 4.97 Å and 2/3 at 4.98 Å", "energy_meV_per_magnetic_atom": 3.2}, {"order": "spins opposed in 1/3 of the Ni–Ni pairs at 2.87 Å, 2/3 at 4.97 Å and 1/3 at 4.98 Å", "energy_meV_per_magnetic_atom": 3.2}]}, "structure": {"cell": {"a": 5.736, "c": 14.099}, "sites": [["Li", "6c", 0, 0, 0.368], ["Ni", "9d", 0.5, 0, 0.5], ["As", "3a", 0, 0, 0], ["O", "6c", 0, 0, 0.23], ["O", "18f", 0.0385, 0.492, 0.7454]], "relaxed_in": "r²SCAN+U (U = 2.4 eV on Ni)", "starting_structure": "a calculated one, made by putting other elements into a structure from the Materials Project or the Crystallography Open Database and relaxing it with the learned potential PET-OMat"}, "ground_state": {"method": "r²SCAN+U", "program": "dft", "energy_above_hull_meV_per_atom": 23}, "notes_on_the_results": {"notes": ["By their coarse meshes of k-points, the list's energies can be several meV off.", "The magnetic order is undecided, since the lowest states are too close to rank with confidence. One of them has a net moment of 1.0 μB per formula unit, and the values are for another.", "This is the lowest state found from eight collinear starts. The list's distances and energies, per Ni, are from rougher runs with fewer k-points, on the structure relaxed from parallel spins. With the two compared states relaxed and with the full k-points, the best other state lies 0.4 meV per Ni higher. In the rougher runs, an opposed order at +3.2 meV per Ni has a gap in r²SCAN+U that is 0.17 eV wider than parallel spins'. The list leaves out further states, from +5.3 up.", "The electrons with a U may settle in several states, and this is the lowest that a search found in this cell."]}}